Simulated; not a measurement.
{"formula": "Pr3NS3", "space_group": "Pnma", "property": "elastic stiffness", "method": {"name": "r²SCAN, from the stresses under strains of about 1% with the atoms relaxed, at 0 K", "program": "our DFT code", "known_error": "In our tests of r²SCAN on semiconductors and insulators without moments, the bulk modulus was typically 6% from the measured one (167 crystals), and the shear modulus 4%, mostly too high (57)."}, "notes": ["The constants are the independent ones, in Voigt's notation, with x along a and y in the plane of a and b.", "The first three moduli are a polycrystal's, as Hill's means of Reuss's and Voigt's bounds, and they give the sound speeds and the Debye temperature. The hydrostatic bulk modulus is a single crystal's, in the limit of zero pressure. The minimum conductivity is Cahill's estimate of what vibrations alone would carry in the same solid fully disordered, at high temperature, and isn't the crystal's.", "An elastically stable crystal can still have unstable vibrations.", "With 4f held in the core, any softening from those electrons' order or their response to a strain is left out. In our tests on 19 such crystals of trivalent lanthanides, eight of them elements, the bulk modulus was typically 4% from the measured one.", "The remaining notes are on the crystal's structure and ground state.", "Pr is calculated as trivalent, with its 4f electrons held in the core, so their moment and levels are left out. Its PAW file is pslibrary's, regenerated with an added f projector that was set by agreement with VASP.", "The gap in r²SCAN is typically 20 to 30% too narrow, by our tests."], "structure": {"cell": {"a": 12.35, "b": 4.074, "c": 13.266}, "sites": [["Pr", "4c", 0.0417, 0.25, 0.1489], ["Pr", "4c", 0.0823, 0.25, 0.6276], ["Pr", "4c", 0.2215, 0.25, 0.8664], ["N", "4c", 0.0456, 0.25, 0.7979], ["S", "4c", 0.0825, 0.25, 0.3931], ["S", "4c", 0.2705, 0.25, 0.1974], ["S", "4c", 0.3615, 0.25, 0.4958]], "relaxed_in": "r²SCAN", "starting_structure": "a calculated one from the Materials Project"}, "values": {"bulk_modulus_GPa": 56.8, "shear_modulus_GPa": 31.0, "young_modulus_GPa": 78.6, "poisson_ratio": 0.27, "elastically_stable": true, "elastic_constants_GPa": {"C11": 74.7, "C12": 50.3, "C13": 25.7, "C22": 139, "C23": 48.6, "C33": 85.8, "C44": 41.5, "C55": 32.5, "C66": 27.2}, "density_g_per_cm3": 5.3, "hydrostatic_bulk_modulus_GPa": 52.6, "bulk_modulus_bounds_GPa": [52.6, 61.0], "shear_modulus_bounds_GPa": [30.0, 31.9], "universal_anisotropy_index": 0.47, "bulk_over_shear_modulus": 1.83, "young_moduli_along_x_y_z_GPa": [55.5, 92.3, 67.6], "linear_compressibilities_along_x_y_z_per_TPa": [10.1, 0.65, 8.26], "longitudinal_sound_speed_km_per_s": 4.3, "transverse_sound_speed_km_per_s": 2.42, "mean_sound_speed_km_per_s": 2.69, "debye_temperature_K": 278, "minimum_lattice_thermal_conductivity_W_per_m_K": 0.61}, "ground_state": {"method": "r²SCAN", "program": "our DFT code", "energy_above_hull_meV_per_atom": 0, "magnetic_order_without_4f_moments": "none"}, "run_times": {"this_property": ["Our DFT code, r²SCAN relaxation in a fixed cell for the elastic constants, 7 runs (28 atoms, 32 k-points): from 11 s (3 steps) to 73 s (5 steps) on 16 vCPUs, summing to 4.2 min."]}}